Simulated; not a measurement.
{"series": "dissociative adsorption, as the crystal changes (reaction: Si₃H₈(g) → Si₂H₅* + SiH₃*; face: (001)-2×1; cover of the other sites: none; site: whichever two nearby dimer atoms give the lowest path)", "what_changes": "the crystal", "about": "These values are gathered from the members' own records, and the series may have further members that aren't given here. A pair of members is compared in the methods that have both. The methods disagree on it if two put it in opposite orders, each by more than any stated margin, and it's otherwise too close to tell if one is within that margin. Signs are counted likewise. A percentage is null where the mean size is within the margin. Agreement between methods doesn't show that they're right.", "quantities": [{"quantity": "the barrier from the lowest earlier minimum on the surface to the saddle, in eV", "methods_and_checks": ["Plane-wave PAW DFT on slabs in the DFT code, with no zero-point terms. A learned potential proposed the structures, r²SCAN+rVV10 converged them, and any other method is a single point on those. This sort of step missed our check against measurements. Against 3 measured activation energies of hydrides' and HCl's sticking on Si(001) and Ge(001), with zero-point terms added and the lowest of our mechanisms for each, r²SCAN+rVV10 was off by 0.33 eV on average (98% of their mean size), and too low in each. On the same structures the error was 0.26 eV (77%) in HSE06-D3(BJ), 0.21 eV (62%) in rev-vdW-DF2, 0.19 eV (57%) in RPBE. An apparent activation energy of sticking is only a rough measure of the saddle's energy from the gas. RPBE has no dispersion term, so can put a state that dispersion binds, as it does a large adsorbed molecule, far too high. The methods' agreement is therefore also counted without it."], "members": [{"member": "Ge, at whichever two nearby dimer atoms give the lowest path (bare Ge and bare Ge)", "note": "Its own record lists a doubt.", "r²SCAN+rVV10": 0.64, "HSE06-D3(BJ)": 0.8, "rev-vdW-DF2": 0.61, "RPBE": 0.27}, {"member": "Si, at whichever two nearby dimer atoms give the lowest path (bare Si and bare Si)", "note": "Its own record lists a doubt.", "r²SCAN+rVV10": 0.65, "HSE06-D3(BJ)": 0.56, "rev-vdW-DF2": 0.67, "RPBE": 0.76}], "agreement": {"margin": 0.03, "all methods but RPBE": {"on_each_member's_sign": {"agree": 2, "disagree": 0}, "on_each_pair's_order": {"agree": 0, "disagree": 1}}, "all methods": {"on_each_member's_sign": {"agree": 2, "disagree": 0}, "on_each_pair's_order": {"agree": 0, "disagree": 1}}, "HSE06-D3(BJ) against r²SCAN+rVV10": {"on_each_member's_sign": {"agree": 2, "disagree": 0}, "on_each_pair's_order": {"agree": 0, "disagree": 0, "too_close_to_tell": 1}, "mean_difference": 0.035, "mean_absolute_difference_as_percent_of_the_mean_size": 19.4, "mean_absolute_difference_in_changes_between_members_as_percent_of_their_mean_size": null}, "rev-vdW-DF2 against r²SCAN+rVV10": {"on_each_member's_sign": {"agree": 2, "disagree": 0}, "on_each_pair's_order": {"agree": 0, "disagree": 0, "too_close_to_tell": 1}, "mean_difference": -0.005, "mean_absolute_difference_as_percent_of_the_mean_size": 3.9, "mean_absolute_difference_in_changes_between_members_as_percent_of_their_mean_size": null}, "RPBE against r²SCAN+rVV10": {"on_each_member's_sign": {"agree": 2, "disagree": 0}, "on_each_pair's_order": {"agree": 0, "disagree": 0, "too_close_to_tell": 1}, "mean_difference": -0.13, "mean_absolute_difference_as_percent_of_the_mean_size": 37.2, "mean_absolute_difference_in_changes_between_members_as_percent_of_their_mean_size": null}}}, {"quantity": "the largest rise on the whole way from the reactants to the products, any desorption included, in eV", "methods_and_checks": ["Plane-wave PAW DFT on slabs in the DFT code, with no zero-point terms. A learned potential proposed the structures, r²SCAN+rVV10 converged them, and any other method is a single point on those. This sort of step missed our check against measurements. Against 3 measured activation energies of hydrides' and HCl's sticking on Si(001) and Ge(001), with zero-point terms added and the lowest of our mechanisms for each, r²SCAN+rVV10 was off by 0.33 eV on average (98% of their mean size), and too low in each. On the same structures the error was 0.26 eV (77%) in HSE06-D3(BJ), 0.21 eV (62%) in rev-vdW-DF2, 0.19 eV (57%) in RPBE. An apparent activation energy of sticking is only a rough measure of the saddle's energy from the gas. RPBE has no dispersion term, so can put a state that dispersion binds, as it does a large adsorbed molecule, far too high. The methods' agreement is therefore also counted without it."], "members": [{"member": "Ge, at whichever two nearby dimer atoms give the lowest path (bare Ge and bare Ge)", "note": "Its own record lists a doubt.", "r²SCAN+rVV10": 0.64, "HSE06-D3(BJ)": 0.8, "rev-vdW-DF2": 0.61, "RPBE": 0.94}, {"member": "Si, at whichever two nearby dimer atoms give the lowest path (bare Si and bare Si)", "note": "Its own record lists a doubt.", "r²SCAN+rVV10": 0.65, "HSE06-D3(BJ)": 0.56, "rev-vdW-DF2": 0.67, "RPBE": 0.95}], "agreement": {"margin": 0.03, "all methods but RPBE": {"on_each_member's_sign": {"agree": 2, "disagree": 0}, "on_each_pair's_order": {"agree": 0, "disagree": 1}}, "all methods": {"on_each_member's_sign": {"agree": 2, "disagree": 0}, "on_each_pair's_order": {"agree": 0, "disagree": 1}}, "HSE06-D3(BJ) against r²SCAN+rVV10": {"on_each_member's_sign": {"agree": 2, "disagree": 0}, "on_each_pair's_order": {"agree": 0, "disagree": 0, "too_close_to_tell": 1}, "mean_difference": 0.035, "mean_absolute_difference_as_percent_of_the_mean_size": 19.4, "mean_absolute_difference_in_changes_between_members_as_percent_of_their_mean_size": null}, "rev-vdW-DF2 against r²SCAN+rVV10": {"on_each_member's_sign": {"agree": 2, "disagree": 0}, "on_each_pair's_order": {"agree": 0, "disagree": 0, "too_close_to_tell": 1}, "mean_difference": -0.005, "mean_absolute_difference_as_percent_of_the_mean_size": 3.9, "mean_absolute_difference_in_changes_between_members_as_percent_of_their_mean_size": null}, "RPBE against r²SCAN+rVV10": {"on_each_member's_sign": {"agree": 2, "disagree": 0}, "on_each_pair's_order": {"agree": 0, "disagree": 0, "too_close_to_tell": 1}, "mean_difference": 0.3, "mean_absolute_difference_as_percent_of_the_mean_size": 46.5, "mean_absolute_difference_in_changes_between_members_as_percent_of_their_mean_size": null}}}, {"quantity": "the saddle's energy from the gas, in eV"}, {"quantity": "the adsorption energy, in eV", "methods_and_checks": ["Plane-wave PAW DFT on slabs in the DFT code, with no zero-point terms. A learned potential proposed the structures, r²SCAN+rVV10 converged them, and any other method is a single point on those. This sort of step missed our check against measurements. Against 3 measured activation energies of hydrides' and HCl's sticking on Si(001) and Ge(001), with zero-point terms added and the lowest of our mechanisms for each, r²SCAN+rVV10 was off by 0.33 eV on average (98% of their mean size), and too low in each. On the same structures the error was 0.26 eV (77%) in HSE06-D3(BJ), 0.21 eV (62%) in rev-vdW-DF2, 0.19 eV (57%) in RPBE. An apparent activation energy of sticking is only a rough measure of the saddle's energy from the gas. RPBE has no dispersion term, so can put a state that dispersion binds, as it does a large adsorbed molecule, far too high. The methods' agreement is therefore also counted without it."], "members": [{"member": "Ge, at whichever two nearby dimer atoms give the lowest path (bare Ge and bare Ge)", "note": "Its own record lists a doubt.", "r²SCAN+rVV10": -0.79, "HSE06-D3(BJ)": -1.1, "rev-vdW-DF2": -0.6, "RPBE": 0.67}, {"member": "Si, at whichever two nearby dimer atoms give the lowest path (bare Si and bare Si)", "note": "Its own record lists a doubt.", "r²SCAN+rVV10": -0.78, "HSE06-D3(BJ)": -1.05, "rev-vdW-DF2": -0.78, "RPBE": 0.2}], "agreement": {"margin": 0.03, "all methods but RPBE": {"on_each_member's_sign": {"agree": 2, "disagree": 0}, "on_each_pair's_order": {"agree": 0, "disagree": 1}}, "all methods": {"on_each_member's_sign": {"agree": 0, "disagree": 2}, "on_each_pair's_order": {"agree": 0, "disagree": 1}}, "HSE06-D3(BJ) against r²SCAN+rVV10": {"on_each_member's_sign": {"agree": 2, "disagree": 0}, "on_each_pair's_order": {"agree": 0, "disagree": 0, "too_close_to_tell": 1}, "mean_difference": -0.29, "mean_absolute_difference_as_percent_of_the_mean_size": 36.9, "mean_absolute_difference_in_changes_between_members_as_percent_of_their_mean_size": null}, "rev-vdW-DF2 against r²SCAN+rVV10": {"on_each_member's_sign": {"agree": 2, "disagree": 0}, "on_each_pair's_order": {"agree": 0, "disagree": 0, "too_close_to_tell": 1}, "mean_difference": 0.095, "mean_absolute_difference_as_percent_of_the_mean_size": 12.1, "mean_absolute_difference_in_changes_between_members_as_percent_of_their_mean_size": null}, "RPBE against r²SCAN+rVV10": {"on_each_member's_sign": {"agree": 0, "disagree": 2}, "on_each_pair's_order": {"agree": 0, "disagree": 0, "too_close_to_tell": 1}, "mean_difference": 1.22, "mean_absolute_difference_as_percent_of_the_mean_size": 155.4, "mean_absolute_difference_in_changes_between_members_as_percent_of_their_mean_size": null}}}, {"quantity": "the reaction energy, in eV", "methods_and_checks": ["Plane-wave PAW DFT on slabs in the DFT code, with no zero-point terms. A learned potential proposed the structures, r²SCAN+rVV10 converged them, and any other method is a single point on those. This sort of step missed our check against measurements. Against 3 measured activation energies of hydrides' and HCl's sticking on Si(001) and Ge(001), with zero-point terms added and the lowest of our mechanisms for each, r²SCAN+rVV10 was off by 0.33 eV on average (98% of their mean size), and too low in each. On the same structures the error was 0.26 eV (77%) in HSE06-D3(BJ), 0.21 eV (62%) in rev-vdW-DF2, 0.19 eV (57%) in RPBE. An apparent activation energy of sticking is only a rough measure of the saddle's energy from the gas. RPBE has no dispersion term, so can put a state that dispersion binds, as it does a large adsorbed molecule, far too high. The methods' agreement is therefore also counted without it."], "members": [{"member": "Ge, at whichever two nearby dimer atoms give the lowest path (bare Ge and bare Ge)", "note": "Its own record lists a doubt.", "r²SCAN+rVV10": -2.15, "HSE06-D3(BJ)": -2.38, "rev-vdW-DF2": -1.77, "RPBE": -0.94}, {"member": "Si, at whichever two nearby dimer atoms give the lowest path (bare Si and bare Si)", "note": "Its own record lists a doubt.", "r²SCAN+rVV10": -2.81, "HSE06-D3(BJ)": -3.04, "rev-vdW-DF2": -2.6, "RPBE": -1.7}], "agreement": {"margin": 0.03, "all methods but RPBE": {"on_each_member's_sign": {"agree": 2, "disagree": 0}, "on_each_pair's_order": {"agree": 1, "disagree": 0}}, "all methods": {"on_each_member's_sign": {"agree": 2, "disagree": 0}, "on_each_pair's_order": {"agree": 1, "disagree": 0}}, "HSE06-D3(BJ) against r²SCAN+rVV10": {"on_each_member's_sign": {"agree": 2, "disagree": 0}, "on_each_pair's_order": {"agree": 1, "disagree": 0}, "mean_difference": -0.23, "mean_absolute_difference_as_percent_of_the_mean_size": 9.3, "mean_absolute_difference_in_changes_between_members_as_percent_of_their_mean_size": 0.0}, "rev-vdW-DF2 against r²SCAN+rVV10": {"on_each_member's_sign": {"agree": 2, "disagree": 0}, "on_each_pair's_order": {"agree": 1, "disagree": 0}, "mean_difference": 0.295, "mean_absolute_difference_as_percent_of_the_mean_size": 11.9, "mean_absolute_difference_in_changes_between_members_as_percent_of_their_mean_size": 25.8}, "RPBE against r²SCAN+rVV10": {"on_each_member's_sign": {"agree": 2, "disagree": 0}, "on_each_pair's_order": {"agree": 1, "disagree": 0}, "mean_difference": 1.16, "mean_absolute_difference_as_percent_of_the_mean_size": 46.8, "mean_absolute_difference_in_changes_between_members_as_percent_of_their_mean_size": 15.2}}}]}